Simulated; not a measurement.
{"formula": "LiBa3Pu2O9", "space_group": "P1", "property": "magnetic ground state among collinear orders", "method": {"name": "r²SCAN+U (U = 1 eV on Pu)", "program": "dft", "known_error": "Our tests don't give its error for the magnetic order of a compound of Np or Pu, and it can choose the wrong order, or give one to a crystal that really has none."}, "notes": ["The moments are spins alone, and a site's is that within a sphere whose radius is about 0.4 of its atom's shortest bond.", "A label such as Pu2 counts that element's sites, in the structure's order.", "The values with spin–orbit coupling rest on a further run, with no atom moved and the spins started along c. All the others leave it out. A small change in an actinide's spin doesn't show that the coupling matters little.", "The moments on plutonium are the spins alone, without the orbital moment, which opposes the spin and is usually as large or larger. The real moments on plutonium, and their order, may be quite different, or they may vanish.", "With spin–orbit coupling a gap in r²SCAN+U is usually too narrow, so it needn't be nearer the real one than the gap without.", "With a U, an order of the f orbitals can distort a crystal far more than it really does."], "caution": "Some of these results are doubtful; see the notes after them.", "values": {"magnetic_order": "antiferromagnetic", "kind_of_order_is_decided_in_this_method": false, "net_moment_μB_per_formula_unit": 0.0, "site_moments_μB": {"Pu2": [2.73, -2.73], "Pu1": [2.08, -2.08], "O5": [0.03, -0.03], "O7": [0.05, -0.05], "O1": [0.13, -0.13], "O8": [0.06, -0.06], "O2": [0.1, -0.1], "O3": [0.06, -0.06], "O6": [0.1, -0.1]}, "with_spin_orbit": {"sizes_of_spin_moments_μB": {"Pu": {"from": 1.88, "to": 2.54}}}, "without_it_on_the_same_k_points": {"sizes_of_spin_moments_μB": {"Pu": {"from": 2.08, "to": 2.73}}}, "list_of_orders": [{"order": "the ground state's order (spins opposed in all of the Pu1–Pu2 pairs at 4.30 Å, none at 5.99 Å and none at 6.00 Å)", "energy_meV_per_magnetic_atom": -16.1}, {"order": "spins opposed in all of the Pu1–Pu2 pairs at 4.30 Å, all at 5.99 Å and all at 6.00 Å", "energy_meV_per_magnetic_atom": -15.6}, {"order": "spins opposed in 2/3 of the Pu1–Pu2 pairs at 4.30 Å, none at 5.99 Å and none at 6.00 Å", "energy_meV_per_magnetic_atom": -10.7}, {"order": "spins opposed in 2/3 of the Pu1–Pu2 pairs at 4.30 Å, all at 5.99 Å and none at 6.00 Å", "energy_meV_per_magnetic_atom": -10.7}, {"order": "parallel spins", "energy_meV_per_magnetic_atom": 0}]}, "structure": {"cell": {"a": 6.003, "b": 6.006, "c": 7.452, "alpha": 89.4, "beta": 89.91, "gamma": 60.18}, "sites": [["Li", "1a", 0, 0, 0], ["Ba", "1a", 0.3298, 0.3413, 0.8795], ["Ba", "1a", 0.6599, 0.6804, 0.1699], ["Ba", "1a", 0.9912, 0.0192, 0.529], ["Pu", "1a", 0.3265, 0.3511, 0.3551], ["Pu", "1a", 0.6589, 0.6814, 0.6974], ["O", "1a", 0.1614, 0.6474, 0.1879], ["O", "1a", 0.2, 0.1545, 0.2101], ["O", "1a", 0.3418, 0.8382, 0.8583], ["O", "1a", 0.4562, 0.5608, 0.5102], ["O", "1a", 0.5009, 0.0475, 0.5425], ["O", "1a", 0.6521, 0.1933, 0.2103], ["O", "1a", 0.8187, 0.3408, 0.8403], ["O", "1a", 0.8383, 0.8182, 0.8584], ["O", "1a", 0.9841, 0.5131, 0.5087]], "relaxed_in": "r²SCAN+U (U = 1 eV on Pu)", "starting_structure": "a calculated one from the Alexandria database"}, "ground_state": {"method": "r²SCAN+U", "program": "dft", "energy_above_hull_meV_per_atom": 40}, "notes_on_the_results": {"notes": ["By their coarse meshes of k-points, the list's energies can be several meV off.", "The crystal's relaxation began in space group P-3m1 with 15 atoms in the primitive cell, and didn't keep that symmetry.", "The magnetic order is undecided, since the lowest states are too close to rank with confidence. One of them has a net moment of 1.0 μB per formula unit, and the values are for another. Spins are opposed in all of the Pu1–Pu2 pairs at 4.30 Å and in all at 4.32 Å. The spins form (001) layers 2.5 to 4.9 Å apart, two up and two down. The pairs that O bridges at over 140° are Pu–O–Pu at 4.30 Å (166 to 167°) and 4.32 Å (173°), all opposed.", "This is the lowest state found from 17 collinear starts. The list's distances and energies, per Pu, are from rougher runs with fewer k-points, on the structure relaxed from parallel spins. With the two compared states relaxed and with the full k-points, this state lies 18.0 meV per Pu below parallel spins. The list leaves out further states, from −10.6 up.", "The electrons with a U may settle in several states, and this is the lowest that a search found in this cell. The orbitals with a U have less symmetry than the starting structure, and the atoms were free to follow. A run that starts from free atoms' orbitals, with high parallel spins, ends instead in a metal. That lies 11 meV per atom above the lowest state that a search of the orbitals finds, with both on a starting guess that a learned potential had relaxed and DFT hadn't."]}}